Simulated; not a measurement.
{"formula": "CaMgZn", "space_group": "P4/nmm", "property": "Bader charges", "method": {"name": "r²SCAN, with Bader's analysis of the density", "program": "our DFT code", "known_error": "In our tests on over 100 crystals, our DFT code's and VASP's mean charges of an element differed by 0.01 e in the median, and by about 0.3 e at most, in perchlorates, where our DFT code's match a calculation with all the electrons."}, "notes": ["A Bader charge is not an oxidation state: in a salt it's usually smaller, and in an alloy it also counts how the atoms share the space.", "Our own script averages the atoms' charges, and gives any maximum of the density on a bond between two like atoms of a non-metal or metalloid to those atoms.", "Electrons between the atoms, as in an electride, count as an atom's unless the density has a maximum there."], "structure": {"origin_choice": 2, "cell": {"a": 4.379, "c": 7.761}, "sites": [["Ca", "2c", 0.25, 0.25, 0.35], ["Mg", "2a", 0.75, 0.25, 0], ["Zn", "2c", 0.25, 0.25, 0.7656]], "relaxed_in": "r²SCAN", "starting_structure": "a calculated one from the Alexandria database"}, "values": {"mean_charges_e": {"Ca": 1.31, "Mg": 1.18, "Zn": -2.49}, "mean_basin_volumes_Å3": {"Ca": 17.1, "Mg": 10.5, "Zn": 46.8}}, "ground_state": {"method": "r²SCAN", "program": "our DFT code", "energy_above_hull_meV_per_atom": 27, "magnetic_order": "none"}, "notes_on_the_results": {"notes": ["The remaining notes are on the crystal's structure and ground state.", "Another structure of this formula, one from Alexandria in space group Pnma, lies 10 meV per atom below the crystal."]}, "run_times": {"this_property": ["Our DFT code, r²SCAN single point with Bader charges (6 atoms, 576 k-points): 17 s on 4 vCPUs (Intel Xeon)."]}}